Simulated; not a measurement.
{"formula": "LaPdAg2In4", "space_group": "R-3m", "property": "electric field gradients and quadrupole couplings", "method": {"name": "r²SCAN", "program": "our DFT code", "known_error": "In our tests on 74 crystals, 83 quadrupole couplings of various elements lay typically 10% from the measured ones, and within 25% four times in five, though small ones can be far off."}, "notes": ["The gradients are for atoms at rest. Vzz is the tensor's principal value of largest size. A coupling is the size of eQVzz/h, for the isotope's tabulated quadrupole moment Q (Stone, IAEA, INDC(NDS)-0833, 2021). A site's number counts its element's sites in the structure's order.", "Spin–orbit coupling is left out, which can move the gradients at and beside In. In our tests it moved some heavy elements' by next to nothing, and Bi's in Bi₂Se₃ by over half.", "The gradient at Pd is what is left of large parts that cancel. In our repeats of gradients over 0.3 × 10²¹ V/m² that passed our other checks, our DFT code's and VASP's sizes differed by over a quarter at 3 of 36 sites of Pd and 12 of 55 of Pt."], "caution": "Some of these results are doubtful; see the notes after them.", "structure": {"cell": {"a": 4.675, "c": 28.526}, "sites": [["La", "3a", 0, 0, 0], ["Pd", "3b", 0, 0, 0.5], ["Ag", "6c", 0, 0, 0.2413], ["In", "6c", 0, 0, 0.1321], ["In", "6c", 0, 0, 0.4002]], "relaxed_in": "r²SCAN", "starting_structure": "a calculated one from the Alexandria database"}, "values": {"sites": {"La": {"Vzz_1e21_V_per_m2": 0.81, "asymmetry": 0.0, "isotope": "139La", "quadrupole_coupling_size_MHz": 4.04, "highest_NQR_line_MHz": 0.867}, "Pd": {"Vzz_1e21_V_per_m2": -2.05, "asymmetry": 0.0, "isotope": "105Pd", "quadrupole_coupling_size_MHz": 32.8, "highest_NQR_line_MHz": 9.83}, "Ag": {"Vzz_1e21_V_per_m2": 1.26, "asymmetry": 0.0}, "In1": {"Vzz_1e21_V_per_m2": 4.03, "asymmetry": 0.0, "Vzz_axis": "along c (towards a neighbouring Ag)", "isotope": "115In", "quadrupole_coupling_size_MHz": 75.2, "highest_NQR_line_MHz": 12.5}, "In2": {"Vzz_1e21_V_per_m2": -2.0, "asymmetry": 0.0, "Vzz_axis": "along c (towards a neighbouring Pd)", "isotope": "115In", "quadrupole_coupling_size_MHz": 37.3, "highest_NQR_line_MHz": 6.22}}}, "ground_state": {"method": "r²SCAN", "program": "our DFT code", "energy_above_hull_meV_per_atom": 101, "magnetic_order": "none"}, "notes_on_the_results": {"notes": ["By Löwdin's projections, In1's p orbital along the axis of Vzz holds 0.72 electrons, and the two across it 0.75 each on average; In2's p orbital along the axis of Vzz holds 0.78 electrons, and the two across it 0.77 each on average. These counts move charge from anions to cations, so they compare only between sites with like neighbours, and to about 0.03 electron. In our tests an imbalance of under 0.2 electron followed the gradient poorly.", "At La, Pd and Ag, a coarser mesh of k-points may change the gradient by up to a quarter, or by 0.04 × 10²¹ V/m² where it is small."]}, "run_times": {"this_property": ["Our DFT code, r²SCAN single point with electric field gradients, 2 runs (8 atoms): 10 s (1,323 k-points) and 17 s (2,700 k-points) on 16 vCPUs.", "Our DFT code, r²SCAN single point (8 atoms, 578 k-points): 55 s on 4 vCPUs (Intel Xeon).", "Together these used 11 vCPU-minutes."]}}